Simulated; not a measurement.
{"formula": "CsRb3S2", "space_group": "P-4m2", "property": "band gap", "method": {"name": "HSE06, without phonons or spin–orbit coupling, but for the values that name the coupling", "program": "dft", "known_error": "In our tests on 150 semiconductors to which it gave 1 to 4 eV, HSE06 missed the measured gap by 0.3 eV on average, and was up to about 1 eV too narrow in ionic ones."}, "structure": {"cell": {"a": 5.521, "c": 7.806}, "sites": [["Cs", "1a", 0, 0, 0], ["Rb", "1b", 0.5, 0.5, 0], ["Rb", "1c", 0.5, 0.5, 0.5], ["Rb", "1d", 0, 0, 0.5], ["S", "2g", 0, 0.5, 0.2579]], "relaxed_in": "r²SCAN+rVV10", "starting_structure": "a calculated one from the Open Quantum Materials Database"}, "values": {"band_gap_eV": 2.84, "gap_type": "indirect", "valence_top_at": "M", "conduction_bottom_at": "Γ", "least_direct_gap_eV": 2.94, "least_direct_gap_at": "Γ", "band_gap_with_spin_orbit_eV": 2.84}, "ground_state": {"method": "r²SCAN+rVV10", "program": "dft", "energy_above_hull_meV_per_atom": 22, "band_gap_eV": 2.14, "magnetic_order": "none"}, "notes_on_the_results": {"notes": ["Spin–orbit coupling doesn't change the gap in r²SCAN on this structure, and so is taken not to change HSE06's."]}, "run_times": {"this_property": ["HSE06 single point (6 atoms, 32 k-points): 7 s on 16 vCPUs (Intel Xeon).", "r²SCAN single point, 2 runs (6 atoms): 7 s (36 k-points) and 11 s (150 k-points) on 4 vCPUs (Intel Xeon).", "r²SCAN single point with band energies, 2 runs (6 atoms, 36 k-points): 7 s (bands at 8 k-points) and 16 s (bands at 49 k-points) on 4 vCPUs (Intel Xeon).", "r²SCAN+SOC single point with band energies (6 atoms, 36 k-points, with a search for the band edges over many further k-points): 15 s on 16 vCPUs (Intel Xeon).", "Together these used 8.6 vCPU-minutes.", "Of these, the runs added for a study of the band edges with spin–orbit coupling (methods run: r²SCAN, r²SCAN+SOC) used 6.7 vCPU-minutes.", "A calculation may also rest on runs that weren't added for it."]}}